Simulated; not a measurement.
{"formula": "Cs4HgSb2", "space_group": "R-3m", "property": "orbital make-up of the electronic states", "method": {"name": "r²SCAN+rVV10, with Löwdin's projections of the states", "program": "our DFT code", "known_error": "In our tests on 61 crystals, our DFT code and VASP agreed within 0.05 eV on a centre and 1 point on a share nine times in ten, but another choice of orbitals often changes a share by 10 to 60% of itself, and typically moves a centre by 0.1 eV, or by 0.3 for an early metal's d and 0.7 for a metal's p."}, "notes": ["Our DFT code projects the states on free atoms' orbitals, made orthogonal by Löwdin's method, and our own script averages over energy, so counts and shares are approximate.", "A shell's centre is the mean energy of the middle 80% of its filled states, over all its element's atoms, and its marks are the means around their 10% and 90% points. Its count includes its share of the bonds, so a formally empty shell has one too.", "Energies are from the valence-band top, and states are counted down to −17 eV. A shell may have gaps between its marks, so its centre is a mean and needn't be a level. Weight in a distant band can pull a mark far out, and the centre too.", "The shares of the highest filled and the lowest empty state are means over any states that are degenerate with them. Those within 0.3 eV can differ, since a flatter band nearby can outweigh that state.", "The empty d shell of Cs isn't projected on, so the other atoms' shares take in part of that weight.", "These states are calculated without spin–orbit coupling, which would split Cs 5p, Hg 5d and Sb 5p.", "The remaining notes are on the crystal's structure and ground state.", "Without spin–orbit coupling, a narrow gap in r²SCAN+rVV10 of a compound of Sb, Te, Hg or Tl can be too wide as well as too narrow."], "caution": "Some of these results are doubtful; see the notes after them.", "structure": {"cell": {"a": 6.451, "c": 31.14}, "sites": [["Cs", "6c", 0, 0, 0.2067], ["Cs", "6c", 0, 0, 0.3749], ["Hg", "3a", 0, 0, 0], ["Sb", "6c", 0, 0, 0.0853]], "relaxed_in": "r²SCAN+rVV10", "starting_structure": "a calculated one from the Open Quantum Materials Database"}, "values": {"filled_shells": {"Cs 5p": {"electrons_per_atom": 6.0, "centre_eV": -9.62, "lower_mark_eV": -9.9, "upper_mark_eV": -9.3}, "Hg 5d": {"electrons_per_atom": 9.9, "centre_eV": -7.12, "lower_mark_eV": -7.9, "upper_mark_eV": -6.8}, "Sb 5s": {"electrons_per_atom": 1.8, "centre_eV": -7.93, "lower_mark_eV": -9.7, "upper_mark_eV": -5.3}, "Sb 5p": {"electrons_per_atom": 4.6, "centre_eV": -0.73, "lower_mark_eV": -2.9, "upper_mark_eV": -0.2}}, "shares_within_0.3_eV_of_the_valence_band_top_percent": {"Sb 5p": 89, "Hg 5d": 1, "the rest": 10}, "shares_within_0.3_eV_of_the_conduction_band_bottom_percent": {"Sb 5s": 18, "Sb 5p": 9, "Hg 5d": 1, "the rest": 72}, "shares_of_the_highest_filled_state_percent": {"Sb 5p": 93, "Hg 5d": 1, "the rest": 6}, "shares_of_the_lowest_empty_state_percent": {"Sb 5s": 20, "Sb 5p": 5, "Hg 5d": 1, "the rest": 73}}, "ground_state": {"method": "r²SCAN+rVV10", "program": "our DFT code", "energy_above_hull_meV_per_atom": 0, "magnetic_order": "none"}, "notes_on_the_results": {"notes": ["The highest energy at which Cs 5p holds most of the states is −9.33 eV, and the next band begins 0.10 eV above that.", "The rest of the states lies in shells that aren't named, such as most elements' outer s, or in no orbital, as between the atoms. At the conduction-band bottom it is so large that the named shells are a poor description. Most metals' empty p shells aren't projected on, so their neighbours' counts and shares take in part of that weight."]}, "run_times": {"this_property": ["Our DFT code, r²SCAN+rVV10 single point with density of states (7 atoms, 5×5×5 k-mesh, 10×10×10 k-mesh for the density of states): 12 s on 16 vCPUs (AMD EPYC)."]}}